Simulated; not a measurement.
{"formula": "MgAgSb", "space_group": "F-43m", "property": "elastic stiffness", "method": {"name": "r²SCAN, from the stresses under strains of about 1% with the atoms relaxed, at 0 K", "program": "dft", "known_error": "In our tests of r²SCAN on semiconductors and insulators without moments, the bulk modulus was typically 6% from the measured one (167 crystals), and the shear modulus 4%, mostly too high (57)."}, "notes": ["The constants are the independent ones, in Voigt's notation.", "The first three moduli are a polycrystal's, as Hill's means of Reuss's and Voigt's bounds, and they give the sound speeds and the Debye temperature. The hydrostatic bulk modulus is a single crystal's, in the limit of zero pressure. The minimum conductivity is Cahill's estimate of what vibrations alone would carry in the same solid fully disordered, at high temperature, and isn't the crystal's.", "An elastically stable crystal can still have unstable vibrations.", "The values leave out spin–orbit coupling.", "The remaining notes are on the crystal's structure and ground state.", "A crystal with this formula and space group has been made, but this one began from another, predicted structure, and needn't have the same arrangement of atoms.", "With spin–orbit coupling a gap in r²SCAN is usually too narrow, so it needn't be nearer the real one than the gap without."], "caution": "The crystal's structure or ground state is in some doubt; see the notes after the results.", "structure": {"cell": {"a": 6.659}, "sites": [["Mg", "4a", 0, 0, 0], ["Ag", "4b", 0.5, 0.5, 0.5], ["Sb", "4c", 0.25, 0.25, 0.25]], "relaxed_in": "r²SCAN", "starting_structure": "a calculated one from the Open Quantum Materials Database"}, "values": {"bulk_modulus_GPa": 54.5, "shear_modulus_GPa": 19.1, "young_modulus_GPa": 51.2, "poisson_ratio": 0.34, "elastically_stable": true, "elastic_constants_GPa": {"C11": 72.1, "C12": 45.7, "C44": 24.4}, "density_g_per_cm3": 5.71, "hydrostatic_bulk_modulus_GPa": 54.5, "bulk_modulus_bounds_GPa": [54.5, 54.5], "shear_modulus_bounds_GPa": [18.2, 19.9], "universal_anisotropy_index": 0.47, "bulk_over_shear_modulus": 2.86, "young_moduli_along_x_y_z_GPa": [36.6, 36.6, 36.6], "linear_compressibilities_along_x_y_z_per_TPa": [6.12, 6.12, 6.12], "longitudinal_sound_speed_km_per_s": 3.74, "transverse_sound_speed_km_per_s": 1.83, "mean_sound_speed_km_per_s": 2.05, "debye_temperature_K": 210, "minimum_lattice_thermal_conductivity_W_per_m_K": 0.49}, "measured": ["Measured on MgAgSb (I-4c2): Young's modulus 55 GPa (polycrystal, nanostructure, indentation).", "Measured on MgAgSb (phase not stated): longitudinal speed of sound 3708 m/s (polycrystal).", "Measured on MgAgSb (phase not stated): longitudinal speed of sound 3708 m/s, or 3.708 km/s (polycrystal).", "Measured on MgAgSb (I-4c2): longitudinal speed of sound 3.36 km/s.", "Measured on MgAgSb (I-4c2): transverse speed of sound 1.715 km/s."], "ground_state": {"method": "r²SCAN", "program": "dft", "energy_above_hull_meV_per_atom": 35, "magnetic_order": "none"}, "notes_on_the_results": {"notes": ["The remaining notes are on the crystal's structure and ground state.", "Another structure of this formula, one from the Materials Project in space group F-43m too but with its atoms arranged differently, lies 15 meV per atom below the crystal.", "Another structure of this formula, a measured one (COD 1543081) in space group I-4c2, lies 12 meV per atom below the crystal.", "Without spin–orbit coupling, a narrow gap in r²SCAN of a compound of Sb, Te, Hg or Tl can be too wide as well as too narrow."]}, "run_times": {"this_property": ["r²SCAN relaxation in a fixed cell for the elastic constants, 3 runs (3 atoms, 9×9×9 k-mesh): from 22 s (4 steps) to 23 s (1 step) on 4 vCPUs (Intel Xeon), summing to 67 s."]}}